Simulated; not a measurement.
{"formula": "CdGa2S4", "space_group": "I-4", "property": "large polarons", "method": {"name": "r²SCAN, by Fröhlich's model and Feynman's solution of it, from the band masses, the Born charges and the vibrations at Γ", "program": "dft", "known_error": "In our tests on six simple semiconductors and halides, the electrons' coupling lay within 20% of the value that follows from measurements in five (listed by Devreese, arXiv:cond-mat/0004497) and was half of it in CuCl (whose measured phonon we took from memory), and holes, edges of d or f bands and compounds of Pb, Bi or Po weren't tested."}, "notes": ["Masses are in electron masses, at the polar phonons' energy from each band edge, and α is the Fröhlich coupling. The model leaves out short-range forces, which can trap a carrier whatever its α.", "Here k is in the reciprocal vectors of the cell that is given.", "The remaining notes are on the crystal's structure and ground state.", "The gap in r²SCAN is typically 20 to 30% too narrow, by our tests."], "caution": "The crystal's structure or ground state is in some doubt; see the notes after the results.", "structure": {"cell": {"a": 5.6, "c": 10.198}, "sites": [["Cd", "2a", 0, 0, 0], ["Ga", "2b", 0, 0, 0.5], ["Ga", "2c", 0, 0.5, 0.25], ["S", "8g", 0.2332, 0.2271, 0.6354]], "relaxed_in": "r²SCAN", "starting_structure": "a measured one from the Crystallography Open Database"}, "values": {"electron_frohlich_coupling": 0.705, "electron_polaron_binding_meV": 25, "electron_polaron_mass_m_e": 0.27, "hole_frohlich_coupling": 1.91, "hole_polaron_binding_meV": 70, "hole_polaron_mass_m_e": null, "mean_longitudinal_polar_phonon_meV": 36}, "ground_state": {"method": "r²SCAN", "program": "dft", "energy_above_hull_meV_per_atom": 0, "magnetic_order": "none"}, "notes_on_the_results": {"notes": ["ε∞ is 5.36 and ε₀ is 8.73, and 1/ε∞ − 1/ε₀, as a mean over directions, is 0.0719. The longitudinal polar modes that screen most lie between 11 and 48 meV. One mean stands for them only roughly.", "Electrons, at Γ: the conductivity mass is 0.24, and α uses ⟨√m⟩² = 0.24. Summed over the polar modes, α is 0.71, and with a mean phonon of 36 meV the length √(ħ/2mω) is 21.3 Å. The polaron is bound by 25.3 meV, and its mass is 0.27.", "Holes, at Γ: the conductivity mass is 1.6, and α uses ⟨√m⟩² = 1.7, over 3 bands. Summed over the polar modes, α is 1.91, and with a mean phonon of 36 meV the length √(ħ/2mω) is 7.9 Å. The polaron is bound by 69.7 meV, and its mass is 2.4. With the band's anisotropy, the coupling adds to the polaron's mass, to first order, as α = 2.11 would in a round band. The bands' mixing, which is left out, would make the polaron heavier. By direction and band, the masses run from about 0.21 to 7.7 or more, so one mass stands for them only roughly. The conductivity mass and the polaron's mass are unsure, since they depend on how the band is interpolated and averaged between the calculated directions. The band is no ellipsoid, and by a rough estimate its warping could change the polaron's mass by over a fifth. So the polaron's mass counts as no value. Another valley at a point near k = (0.08, 0.53, 0), 0.14 eV further from the gap, is left out. By another interpolation of the bands, summed over the whole zone with any other valleys, the conductivity mass is about 1.2 instead.", "Each band within 0.12 eV of an edge is calculated out to 0.4 Å⁻¹ from it, and interpolated smoothly between the calculated directions. The conductivity mass is from the carriers' mean squared speed in those bands, by Boltzmann's weights. Their kT is set to two fifths of the phonons' energy, so that a parabolic band's current would be carried at that energy.", "For the coupling and the range of masses, a band is taken as a parabola in each direction, which understates α and the polaron's mass where it flattens further out. Where it doesn't reach the phonons' energy, the parabola is fitted where it comes nearest to that, and is rough. In the coupling, a split-off band counts by its Boltzmann factor at 300 K, or is left out if it's over 0.04 eV away and flat in some direction. A polaron's mass is the conductivity mass times the factor that Feynman's whole solution gives for the ellipsoid that best fits its band.", "The remaining notes are on the crystal's structure and ground state.", "Learned potentials relaxed some other structures of this formula and put them higher, and DFT didn't calculate them, so one may still be lower."]}, "run_times": {"this_property": ["r²SCAN DFPT Γ-point phonons, permittivity and Born charges with their ground state (7 atoms, 5×5×5 k-mesh, further k-points of its own for the field's response): 21 s on 16 vCPUs (AMD EPYC).", "r²SCAN single point with band energies (7 atoms, 4×4×4 k-mesh, bands at 49 k-points): 10 s on 4 vCPUs (AMD EPYC).", "r²SCAN single point with band energies, 3 runs (7 atoms, 4×4×4 k-mesh): from 7 s (bands at 10 k-points) to 7 s (bands at 15 k-points) on 4 vCPUs (AMD EPYC), summing to 21 s.", "Together these used 7.7 vCPU-minutes."]}}